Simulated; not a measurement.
{"formula": "TlSb(SO4)2", "space_group": "P-3", "property": "Bader charges", "method": {"name": "r²SCAN, with Bader's analysis of the density", "program": "our DFT code", "known_error": "In our tests on over 100 crystals, our DFT code's and VASP's mean charges of an element differed by 0.01 e in the median, and by about 0.3 e at most, in perchlorates, where our DFT code's match a calculation with all the electrons."}, "notes": ["A Bader charge is not an oxidation state: in a salt it's usually smaller, and in an alloy it also counts how the atoms share the space.", "Our own script averages the atoms' charges, and gives any maximum of the density on a bond between two like atoms of a non-metal or metalloid to those atoms.", "The values leave out spin–orbit coupling.", "The remaining notes are on the crystal's structure and ground state.", "The gap in r²SCAN is typically 20 to 30% too narrow, by our tests.", "With spin–orbit coupling a gap in r²SCAN is usually too narrow, so it needn't be nearer the real one than the gap without."], "caution": "The crystal's structure or ground state is in some doubt; see the notes after the results.", "values": {"mean_charges_e": {"Tl": 0.89, "Sb": 2.21, "S": 4.05, "O": -1.4}, "mean_basin_volumes_Å3": {"Tl": 30.9, "Sb": 15.7, "S": 3.6, "O": 16.4}}, "structure": {"cell": {"a": 5.033, "c": 8.59}, "sites": [["Tl", "1a", 0, 0, 0], ["Sb", "1b", 0, 0, 0.5], ["S", "2d", "1/3", "2/3", 0.2735], ["O", "2d", "1/3", "2/3", 0.1043], ["O", "6g", 0.0611, 0.3822, 0.334]], "relaxed_in": "r²SCAN", "starting_structure": "a calculated one, made by putting other elements into a structure from the Materials Project or the Crystallography Open Database and relaxing it with the learned potential PET-OMat"}, "ground_state": {"method": "r²SCAN", "program": "our DFT code", "energy_above_hull_meV_per_atom": 34, "magnetic_order": "none"}, "notes_on_the_results": {"notes": ["The remaining notes are on the crystal's structure and ground state.", "The crystal lies 34 meV per atom above another structure of this formula, one built by analogy with a form of TlBiS₂O₈, in space group C2/c."]}, "run_times": {"this_property": ["Our DFT code, r²SCAN single point with Bader charges (12 atoms, 243 k-points): 41 s on 4 vCPUs (Intel Xeon)."]}}